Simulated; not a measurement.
{"title": "On CoCl₂(10-14), one Co atom takes 1 CH₃ in exchange for the surface's halide", "sort": "ligand exchange", "process": "A model of a step in thermal atomic layer etching. Materials and reagents are varied systematically, so this pair needn't be a known or workable etch.", "surface": "CoCl₂(10-14). The reacting atom is one of the top Co atoms, chosen for its low coordination. It starts with 5 Cl as neighbours, of which no Cl is terminal.", "notation": "Each energy is that of its equation's right side less the left, so it's negative where energy is released. What isn't in square brackets is a gas.", "series": [{"series": "On chlorides, heavier halides and chlorinated surfaces, a metal atom takes 1 CH₃ in exchange for the surface's halide", "what_changes": "the surface", "here": "CoCl₂(10-14)"}, {"series": "On the (10-14) face of a dichloride of the CdCl₂ type, a metal atom takes 1 CH₃ in exchange for the surface's halide", "what_changes": "the compound", "here": "CoCl₂"}, {"series": "On CoCl₂(10-14), one Co atom takes 1 of an anionic ligand in exchange for the surface's halide", "what_changes": "the ligand", "here": "CH₃"}, {"series": "On CoCl₂(10-14), one Co atom takes one CH₃ after another", "what_changes": "their number", "here": 1}], "method": {"slab": "The slab was cut from the crystal, at r²SCAN+rVV10's lattice, as a stoichiometric and nonpolar one whose ending the learned potential PET-MAD chose. Both its sides were relaxed in r²SCAN+rVV10 before its lowest atoms were held. Its ions start in high spin, all parallel. The searches for lower electronic states keep that order, and no Hubbard U is used. For this record DFT relaxed all but the 18 held atoms of the slab's 72 (Co₂₄Cl₄₈), in a periodic cell of 12.70 by 12.70 Å at 67° (1.49 nm²) that is 27.5 Å high.", "dft": "Plane-wave PAW DFT in our DFT code, with a cutoff of 570 eV (around which the plane waves fade out), the Γ point alone, Gaussian smearing of 0.02 eV and a dipole correction. Each gas is one molecule in a box, at the same cutoff. Structures were converged on r²SCAN+rVV10's own forces, to 0.03 eV/Å unless a doubt says otherwise, by our optimiser, in which a learned potential only chooses the next point. Each energy is then a single point with a search for lower electronic states, magnetic ones included. The values in HSE06-D3(BJ), rev-vdW-DF2, RPBE and ωB97M-V are such single points on r²SCAN+rVV10's structures, and not those methods' own minima or saddles. RPBE has no dispersion term, so can put a state that dispersion binds, as it does a large adsorbed molecule, far too high.", "search": "Each changed surface was searched with the potential PET-MAD-S 1.6, learned from r²SCAN without spin, with D3(BJ) added, in 288 to 480 relaxations from random starts, short hot dynamics, ligands placed anew and hops of anions. That potential was shown Mg in place of Co, and Zn for the reacting atom, and in a second search Co itself there, for low spin. The lowest forms were then annealed and ranked again by a second learned potential, for further starts. Only forms in which every ligand is whole and bonded to the reacting atom, and no other metal atom has moved by over 1.6 Å, were counted. Those counts include a deeper search, from new starts and with more moves of anions, for the surface without its Co atom and 2 Cl. The vacancy was also searched without the limit on moves, which gained 0.1 eV at most. Molecules' shapes and spins were searched with the learned potential OrbMol-v2. DFT relaxed the lowest one or few of each, and its own lowest is given. A lower form may exist.", "crystal": "The bulk crystal is CoCl₂ in the space group R-3m, relaxed in r²SCAN+rVV10, with a 7×7×7 mesh of k-points. It starts as a ferromagnet, and its largest moment in μB ends at 2.7 in HSE06-D3(BJ), 2.5 in RPBE, 2.5 in rev-vdW-DF2, 2.6 in r²SCAN+rVV10 and 2.7 in ωB97M-V."}, "known_errors": ["This sort missed our check against the temperatures at which chlorosilanes and TiCl₄ begin to etch fluoride powders, which tests only an order. Over 17 cases, the energy of an atom's whole removal from one flat face in r²SCAN+rVV10 put 28 of 38 like pairs (74%) in the measured order, where the mark was 75% and chance gives 50%. Those cases rest on seven slabs, and no other ligand or sort of surface was tested.", "A search with twice the effort and another seed led DFT to a form of one of the changed surfaces over 0.1 eV lower in 11 of 46 repeated cases (by up to 1.33 eV). Those repeats were made without any deeper search. On halides, slabs with 1.5 to 2.1 times the atoms changed 12 cases' energies by 0.076 eV on average (2.1% of their mean size), and by at most 0.22. VASP, on the same structures and where it found the same total moments, changed 26 cases' energies by 0.035 eV on average (1.3% of their mean size), and by at most 0.18. A finer k-mesh changed 24 cases' energies by 0.007 eV on average (0.2% of their mean size), and by at most 0.08.", "With two or more ligands on the atom, one search alone can miss a far lower form. ", "Molecules and crystals passed our check of the changes between like cases, against measured or tabulated enthalpies, which include the vibrations that these energies lack. r²SCAN+rVV10's mean errors, with their shares of the enthalpies' mean size, were 0.17 eV (5%) for 19 sublimations of halides, 0.10 eV (9%) for 13 gaseous dimers and adducts, 0.31 eV (33%) for 9 gas reactions that each exchange two to four F for Cl (half of it from InF₃ alone) and 0.33 eV (35%) for 4 reactions that form gaseous acetylacetonates. In the first two groups its values mostly lie above the enthalpies. On r²SCAN+rVV10's structures the four shares were 4, 8, 50 and 52% in HSE06-D3(BJ); 11, 10, 39 and 46% in rev-vdW-DF2; 43, 42, 41 and 53% in RPBE; 4, 5, 35 and 24% in ωB97M-V.", "Energies are electronic ones, extrapolated to no smearing, with no zero-point, thermal or entropy terms and no spin–orbit coupling. They hold for this slab and coverage, and the slab's size wasn't varied for this case.", "These are differences between minima. No barrier was calculated, nor any decomposition of the ligands, and each gas is the one written molecule, though some would condense or form larger ones."], "values": [{"quantity": "energy to take up the last ligand from its acid", "definition": "[the starting surface] + CH₄ → [the surface with 1 CH₃ on its Co atom and 1 Cl fewer] + HCl", "eV": {"r²SCAN+rVV10": 2.53, "HSE06-D3(BJ)": 2.55, "rev-vdW-DF2": 2.34, "RPBE": 2.3, "ωB97M-V": 2.52}, "agreement": "The 4 methods with dispersion agree on the sign, and span 0.21 eV, or 8% of r²SCAN+rVV10's value. RPBE, without dispersion, has the same sign as r²SCAN+rVV10."}, {"quantity": "energy for the atom to leave with its ligands", "definition": "[the surface with 1 CH₃ on its Co atom and 1 Cl fewer] → [the surface without its Co atom and 2 Cl] + CoCl(CH₃)", "eV": {"r²SCAN+rVV10": 2.27, "HSE06-D3(BJ)": 2.39, "rev-vdW-DF2": 1.67, "RPBE": 0.43, "ωB97M-V": 2.51}, "agreement": "The 4 methods with dispersion agree on the sign, and span 0.84 eV, or 37% of r²SCAN+rVV10's value. RPBE, without dispersion, has the same sign as r²SCAN+rVV10."}, {"quantity": "energy for the atom to leave as its plain halide", "definition": "[the starting surface] → [the surface without its Co atom and 2 Cl] + CoCl₂", "eV": {"r²SCAN+rVV10": 2.85, "HSE06-D3(BJ)": 3.03, "rev-vdW-DF2": 2.12, "RPBE": 0.88, "ωB97M-V": 3.11}, "agreement": "The 4 methods with dispersion agree on the sign, and span 0.99 eV, or 35% of r²SCAN+rVV10's value. RPBE, without dispersion, has the same sign as r²SCAN+rVV10."}, {"quantity": "energy of the whole removal from this site", "definition": "[the starting surface] + CH₄ → [the surface without its Co atom and 2 Cl] + CoCl(CH₃) + HCl", "eV": {"r²SCAN+rVV10": 4.8, "HSE06-D3(BJ)": 4.94, "rev-vdW-DF2": 4.01, "RPBE": 2.74, "ωB97M-V": 5.03}, "agreement": "The 4 methods with dispersion agree on the sign, and span 1.02 eV, or 21% of r²SCAN+rVV10's value. RPBE, without dispersion, has the same sign as r²SCAN+rVV10."}, {"quantity": "energy of the whole removal from the bulk crystal", "definition": "[one Co atom's share of the bulk crystal] + CH₄ → CoCl(CH₃) + HCl", "eV": {"r²SCAN+rVV10": 4.26, "HSE06-D3(BJ)": 4.27, "rev-vdW-DF2": 3.78, "RPBE": 2.63, "ωB97M-V": 4.3}, "agreement": "The 4 methods with dispersion agree on the sign, and span 0.52 eV, or 12% of r²SCAN+rVV10's value. RPBE, without dispersion, has the same sign as r²SCAN+rVV10."}], "notes": ["For the surface with 1 CH₃ on its Co atom and 1 Cl fewer, a form whose total moment is 2 μB smaller lies only 0.13 eV higher in r²SCAN+rVV10. The other methods didn't calculate it.", "HSE06-D3(BJ)'s values are less sure, since the program warned of the starting surface, the surface with 1 CH₃ on its Co atom and 1 Cl fewer and the surface without its Co atom and 2 Cl (dispersion reference change).", "D3's coefficients for Co switch near these structures, by a step of about 0.05 eV for each such atom, so HSE06-D3(BJ)'s values, and any that build on them, are less sure."], "states": {"about": "All of these are r²SCAN+rVV10's, unless a key names another method. An atom's number is its place in the cell, and a bonded neighbour is any atom within about 1.3 times the sum of the covalent radii. Atoms' moments are Hirshfeld's. A slab's gap and edges are those of the whole thin slab at its k-points, surface states and underside included, so they aren't the material's own. Where a molecule has no bound empty level, its LUMO is a state of its box. The dipole is the whole cell's, and is positive where its positive end is on top. Numbers differ from state to state. Positions are those of the reacting atom, its ligands and their bonded neighbours, or of the atoms around a vacancy, with the vacuum along +z.", "each": [{"state": "the starting surface", "formula": "Co₂₄Cl₄₈", "bonded_neighbours_Å": {"Co15": "Cl63 2.32, Cl62 2.32, Cl44 2.35, Cl60 2.49, Cl45 2.49"}, "bonds_that_tie_it_to_the_surface_Å": {"Co15": [2.32, 2.32, 2.35, 2.49, 2.49]}, "bader_charges_e": {"Co15": 1.21}, "moments_muB": {"cell": 72.0, "Co15": 2.64, "sizes on the other Co": "2.62 to 2.64"}, "gap_eV": {"r²SCAN+rVV10": 1.56, "HSE06-D3(BJ)": 3.9}, "band_edges_from_the_vacuum_eV": {"r²SCAN+rVV10": {"highest_filled": -6.66, "lowest_empty": -5.1}, "HSE06-D3(BJ)": {"highest_filled": -7.62, "lowest_empty": -3.72}}, "dipole_e_Å": 0.01, "positions_Å": "Co15 14.56 9.95 13.64; Cl44 14.70 9.74 11.30; Cl45 14.06 7.51 13.74; Cl60 17.00 9.46 13.74; Cl62 15.25 12.11 14.14; Cl63 12.31 10.15 14.15"}, {"state": "the surface with 1 CH₃ on its Co atom and 1 Cl fewer", "formula": "Co₂₄CH₃Cl₄₇", "other_starts_relaxed_by_dft_lie_higher_by_eV": [0.0, 0.0, 0.13, 0.34, 0.35, 0.41], "bonded_neighbours_Å": {"Co15": "C72 2.14, Cl62 2.34, Cl44 2.36, Cl45 2.40"}, "bonds_that_tie_it_to_the_surface_Å": {"Co15": [2.34, 2.36, 2.4]}, "ligands'_bonds_to_metal_atoms_Å": ["CH₃: C72–Co15 2.14, C72–Co17 2.14"], "rise_from_its_starting_place_Å": 0.02, "bader_charges_e": {"Co15": 1.17, "C72": -0.54, "sum over the ligands": -0.44}, "moments_muB": {"cell": 72.0, "Co15": 2.64, "sizes on the other Co": "2.62 to 2.64"}, "gap_eV": {"r²SCAN+rVV10": 1.25, "HSE06-D3(BJ)": 3.33}, "band_edges_from_the_vacuum_eV": {"r²SCAN+rVV10": {"highest_filled": -6.28, "lowest_empty": -5.02}, "HSE06-D3(BJ)": {"highest_filled": -7.01, "lowest_empty": -3.68}}, "dipole_e_Å": 0.08, "positions_Å": "Co15 14.32 9.85 13.66; Co17 11.83 8.21 13.66; Cl44 14.69 9.70 11.33; Cl45 14.09 7.46 13.82; Cl62 15.19 11.94 14.26; C72 12.25 10.28 13.98; H73 11.25 10.25 13.51; H74 12.09 10.57 15.03; H75 12.65 11.17 13.47"}, {"state": "CH₄", "formula": "CH₄", "bonded_neighbours_Å": {"H1": "C2 1.09"}, "bader_charges_e": {"H1": -0.01, "C2": 0.02}}, {"state": "HCl", "formula": "HCl", "bonded_neighbours_Å": {"H1": "Cl2 1.28"}, "bader_charges_e": {"H1": 0.29, "Cl2": -0.29}}, {"state": "the surface without its Co atom and 2 Cl", "formula": "Co₂₃Cl₄₆", "other_starts_relaxed_by_dft_lie_higher_by_eV": [0.93], "bonded_neighbours_Å": {"Cl43": "Co7 2.34, Co23 2.34", "Cl59": "Co10 2.22, Co23 2.44", "Cl60": "Co16 2.22, Co7 2.44", "Co23": "Cl43 2.34, Cl53 2.43, Cl59 2.44, Cl56 2.50, Cl50 2.50, Cl48 2.52", "Co7": "Cl43 2.34, Cl53 2.43, Cl60 2.44, Cl45 2.50, Cl32 2.51, Cl30 2.52", "Co10": "Cl59 2.22, Cl58 2.27, Cl57 2.29, Cl56 2.29", "Co16": "Cl60 2.22, Cl61 2.27, Cl47 2.29, Cl45 2.29"}, "moments_muB": {"cell": 69.0, "sizes on the other Co": "2.60 to 2.64"}, "gap_eV": {"r²SCAN+rVV10": 1.39, "HSE06-D3(BJ)": 3.7}, "dipole_e_Å": 0.09, "positions_Å": "Co7 14.15 7.48 11.44; Co10 18.08 11.65 13.58; Co16 11.62 7.37 13.58; Co23 16.99 9.37 11.44; Cl43 14.69 9.75 11.33; Cl59 17.01 9.72 13.85; Cl60 13.81 7.60 13.85"}, {"state": "CoCl(CH₃)", "formula": "CoCH₃Cl", "other_starts_relaxed_by_dft_lie_higher_by_eV": [0.07], "bonded_neighbours_Å": {"Co1": "C3 1.92, Cl2 2.09"}, "bader_charges_e": {"Co1": 0.93, "Cl2": -0.59, "C3": -0.37}, "moments_muB": {"molecule": 3.0, "Co1": 2.68, "Cl2": 0.19}, "homo_lumo_gap_eV": {"r²SCAN+rVV10": 1.79, "HSE06-D3(BJ)": 3.9}, "positions_Å": "Co1 7.75 7.12 7.77; Cl2 7.52 6.50 5.79; C3 8.25 8.46 9.06; H4 7.38 8.66 9.70; H5 9.06 8.06 9.67; H6 8.57 9.39 8.59"}, {"state": "CoCl₂", "formula": "CoCl₂", "bonded_neighbours_Å": {"Co1": "Cl2 2.06, Cl3 2.06"}, "bader_charges_e": {"Co1": 1.06, "Cl3": -0.53}, "moments_muB": {"molecule": 3.0, "Co1": 2.58, "Cl2": 0.21, "Cl3": 0.21}}]}, "run_times": ["r²SCAN+rVV10 relaxation in our DFT code, with the learned potential PET-MAD choosing the steps, 12 runs (69 to 75 atoms): 333 to 1,696 s each on 16 vCPUs (AMD EPYC).", "r²SCAN+rVV10 single point in our DFT code, with a search for lower electronic states, 12 runs (69 to 75 atoms): 234 to 975 s each on 16 vCPUs (AMD EPYC).", "search for low forms with the learned potential PET-MAD and D3(BJ), 6 runs (69 to 75 atoms): 618 to 1,533 s each on 16 vCPUs (AMD EPYC).", "search for low forms with the learned potential PET-MAD and D3(BJ) (72 atoms): 906 s on 32 vCPUs (Intel Xeon).", "rev-vdW-DF2 single point in our DFT code, with a search for lower electronic states, 4 runs (69 to 75 atoms): 100 to 219 s each on 16 vCPUs (AMD EPYC).", "RPBE single point in our DFT code, with a search for lower electronic states, 4 runs (69 to 75 atoms): 73 to 165 s each on 16 vCPUs (AMD EPYC).", "HSE06-D3(BJ) single point in our DFT code, with a search for lower electronic states, 2 runs (69 to 72 atoms): 38 to 58 s each on one H100.", "ωB97M-V single point in our DFT code, with a search for lower electronic states, 4 runs (69 to 75 atoms): 108 to 126 s each on one H200.", "anneals by molecular dynamics, and relaxations with a learned potential, and not DFT, 3 runs (69 to 75 atoms): 60 to 108 s each on one shared H100.", "HSE06-D3(BJ) single point in our DFT code, with a search for lower electronic states, 2 runs (69 to 75 atoms): 52 to 56 s each on one H200.", "search for a molecule's low forms with the learned potential OrbMol-v2, 4 runs (2 to 6 atoms): 9 to 16 s each on 8 vCPUs (AMD EPYC, Intel Xeon).", "r²SCAN+rVV10 relaxation of a molecule in our DFT code, with the learned potential OrbMol-v2 choosing the steps, 5 runs (2 to 6 atoms): 12 to 374 s each on 16 vCPUs (AMD EPYC).", "r²SCAN+rVV10 single point of a molecule in our DFT code, with a search for lower electronic states, 5 runs (2 to 6 atoms): 34 to 150 s each on 8 vCPUs (AMD EPYC).", "rev-vdW-DF2 single point of a molecule in our DFT code, with a search for lower electronic states, 4 runs (2 to 6 atoms): 21 to 65 s each on 8 vCPUs (AMD EPYC).", "RPBE single point of a molecule in our DFT code, with a search for lower electronic states, 4 runs (2 to 6 atoms): 9 to 38 s each on 8 vCPUs (AMD EPYC).", "HSE06-D3(BJ) single point of a molecule in our DFT code, with a search for lower electronic states, 2 runs (2 to 5 atoms): 17 to 21 s each on 8 vCPUs (AMD EPYC).", "ωB97M-V single point of a molecule in our DFT code, with a search for lower electronic states, 2 runs (2 to 5 atoms): 60 to 72 s each on 8 vCPUs (AMD EPYC).", "HSE06-D3(BJ) single point of a molecule in our DFT code, with a search for lower electronic states, 2 runs (3 to 6 atoms): 17 to 19 s each on one H200.", "ωB97M-V single point of a molecule in our DFT code, with a search for lower electronic states (6 atoms): 31 s on one H100.", "ωB97M-V single point of a molecule in our DFT code, with a search for lower electronic states (3 atoms): 27 s on one H200.", "r²SCAN+rVV10 single point of the bulk crystal in our DFT code, with a search for lower electronic states (3 atoms): 8 s on 16 vCPUs (AMD EPYC).", "rev-vdW-DF2 single point of the bulk crystal in our DFT code, with a search for lower electronic states (3 atoms): 6 s on 16 vCPUs (AMD EPYC).", "RPBE single point of the bulk crystal in our DFT code, with a search for lower electronic states (3 atoms): 6 s on 16 vCPUs (AMD EPYC).", "HSE06-D3(BJ) single point of the bulk crystal in our DFT code, with a search for lower electronic states (3 atoms): 100 s on 16 vCPUs (AMD EPYC).", "ωB97M-V single point of the bulk crystal in our DFT code, with a search for lower electronic states (3 atoms): 30 s on one H200."]}